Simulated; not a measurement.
{"formula": "CsH2PO2", "space_group": "Pnma", "property": "core-level binding energy in X-ray photoemission", "of": {"line": "P 2p3/2"}, "method": {"name": "HSE06 without the valence electrons' spin–orbit coupling, with a core electron taken out of one atom in a supercell of 48 atoms, and the valence electrons relaxed (ΔSCF)", "program": "dft", "known_error": "In our tests without moments, this calculation in HSE06 missed 25 measured lines of B to Ti by 0.45 eV on average, mostly on the low side."}, "notes": ["The hole leaves the supercell charged. The DFT code adds 0.94 eV for its periodic images, with the electrons' permittivity of 2.2 to 2.4 that it gives in r²SCAN.", "Counted from the valence band's top, an energy tells as much of that top as of the atom's charge, and a spectrum that is counted from the Fermi level would lie higher.", "The energies are the calculation's own, with no measured line to set their scale. In the supercell, the DFT code's search for a lower state of the electrons was off. Satellites, vibrations and surfaces are left out.", "The remaining notes are on the crystal's structure and ground state.", "The gap in r²SCAN is typically 20 to 30% too narrow, by our tests."], "values": {"binding_energy_from_the_valence_band_top_eV": 129.5, "counted_from": "the valence band's top"}, "structure": {"cell": {"a": 8.386, "b": 6.719, "c": 7.878}, "sites": [["Cs", "4c", 0.1317, 0.25, 0.1393], ["H", "4c", 0.2456, 0.25, 0.551], ["H", "4c", 0.4833, 0.25, 0.9424], ["P", "4c", 0.1167, 0.25, 0.6693], ["O", "8d", 0.1194, 0.057, 0.766]], "relaxed_in": "r²SCAN", "starting_structure": "a measured one from the Crystallography Open Database"}, "ground_state": {"method": "r²SCAN", "program": "dft", "energy_above_hull_meV_per_atom": 41, "magnetic_order": "none"}, "notes_on_the_results": {"notes": ["The same calculation in plain r²SCAN gives 132.07 eV. Part of that difference is the core's own, and alike in all of the element's crystals."]}, "run_times": {"this_property": ["HSE06 single point (24 atoms, 18 k-points): 19 s on 16 vCPUs (AMD EPYC).", "r²SCAN DFPT permittivity and Born charges with their ground state (24 atoms, 24 k-points, further k-points of its own for the field's response): 8 s on 16 vCPUs (AMD EPYC).", "pydefect, image-charge correction: 2 s on 4 vCPUs (AMD EPYC).", "HSE06 ΔSCF core-level binding energy from a ground state and a spin-polarised core-hole run (48 atoms, 9 k-points): 18 min on 16 vCPUs (AMD EPYC).", "r²SCAN single point (24 atoms, 18 k-points): 10 s on 4 vCPUs (AMD EPYC).", "r²SCAN ΔSCF core-level binding energy from a ground state and a spin-polarised core-hole run (48 atoms, 9 k-points): 46 s on 16 vCPUs (AMD EPYC).", "Together these used 5.1 vCPU-hours."]}}